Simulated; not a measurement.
{"title": "NH₃(g) → NH₂* + H*, at the two atoms of one dimer (bare Ge and bare Ge) on Ge(001)-2×1", "sort": "dissociative adsorption", "process": "epitaxy on Ge from the vapour, or its doping, pretreatment or contamination", "equation": "NH₃(g) → NH₂* + H*", "surface": "Ge(001)-2×1: rows of dimers, eight to a cell. It is clean. The site is the two atoms of one dimer (Ge and Ge), which are bare. In the equation, * marks a group on the surface.", "molecules": ["ammonia"], "series": [{"series": "dissociative adsorption, as the reaction changes (crystal: Ge; face: (001)-2×1; cover of the other sites: none; at the two atoms of one dimer (bare Ge and bare Ge))", "what_changes": "the reaction", "here": "NH₃(g) → NH₂* + H*"}, {"series": "dissociative adsorption, as the crystal changes (reaction: NH₃(g) → NH₂* + H*; face: (001)-2×1; cover of the other sites: none; site: the two atoms of one dimer)", "what_changes": "the crystal", "here": "Ge, at the two atoms of one dimer (bare Ge and bare Ge)"}, {"series": "dissociative adsorption, as the face changes (reaction: NH₃(g) → NH₂* + H*; crystal: Ge; cover of the other sites: none)", "what_changes": "the face", "here": "(001)-2×1, at the two atoms of one dimer (bare Ge and bare Ge)"}, {"series": "dissociative adsorption, as the cover of the other sites changes (reaction: NH₃(g) → NH₂* + H*; crystal: Ge; face: (001)-2×1; at the two atoms of one dimer (bare Ge and bare Ge))", "what_changes": "the cover of the other sites", "here": "none"}, {"series": "dissociative adsorption, as the site changes (reaction: NH₃(g) → NH₂* + H*; crystal: Ge; face: (001)-2×1; cover of the other sites: none)", "what_changes": "the site", "here": "at the two atoms of one dimer (bare Ge and bare Ge)"}, {"series": "dissociative adsorption, as the site's atoms change (reaction: NH₃(g) → NH₂* + H*; crystal: Ge; face: (001)-2×1; cover of the other sites: none; site: the two atoms of one dimer)", "what_changes": "the site's atoms", "here": "at the two atoms of one dimer (bare Ge and bare Ge)"}], "method": {"slab": "The slab has 7 atomic layers, and was built at the bulk's r²SCAN+rVV10 lattice constants. Its lowest two layers are held, as is the underside's ending of H. The top's reconstruction and cover were chosen, and weren't tested against others. For this record DFT relaxed all but the 64 held atoms of the slab's 144 (Ge₁₁₂H₃₂), in a periodic cell of 16.00 by 16.00 Å at 90° (2.56 nm²) that is 25 Å high.", "dft": "Plane-wave PAW DFT in our DFT code, with a cutoff of 510 eV (around which the plane waves fade out), the single k-point (0.25, 0.25), Gaussian smearing of 0.02 eV and a dipole correction. Each gas is one molecule in a box, at the same cutoff. Structures were converged on r²SCAN+rVV10's own forces, to 0.03 eV/Å unless a doubt says otherwise, by our optimiser, in which a learned potential only chooses the next point. Each energy is then a single point with a search for lower electronic states, magnetic ones included. The values in HSE06-D3(BJ), rev-vdW-DF2 and RPBE are such single points on r²SCAN+rVV10's structures, and not those methods' own minima or saddles. RPBE has no dispersion term, so can put a state that dispersion binds, as it does a large adsorbed molecule, far too high.", "search": "Paths were searched with the potential PET-MAD (PET-MAD-S 1.6, learned from r²SCAN without spin), with D3(BJ) added. From 2 choices of reacting atoms it relaxed 209 poses with the bonds half made, tried to climb from 21 of them to saddles, and drove the bonds from 20 other starts, and found 41 paths, repeats included. Some of those tries were on this slab with its other bare atoms of group IV capped by H, since the potential can let them catch the fragments. A saddle from there was only a first guess on the bare slab. 2 of the lowest paths were then tried in DFT. The record gives one that runs downhill from the gas if there is one, and otherwise the lowest, preferring those without side reactions. Each saddle has a negative curvature in DFT, and was followed down on both sides. A lower path, or another reaction altogether, may exist. Any barrier between the gas and the path's start wasn't searched for in DFT.", "zero_point_terms": "They are harmonic, from the vibrations of 10 atoms at and around the reacting bonds, with all the others held. Each is for r²SCAN+rVV10's own states, and needn't suit a method whose value is between others.", "warnings": "The optimiser's points go through the program's interface for dynamics, which can warn of a trajectory's energy whenever the search jumps to an unrelated structure. A real change of electronic state at a given structure shows against its single point, and is then listed as a doubt."}, "known_errors": ["This sort of step missed our check against measurements. Against 3 measured activation energies of hydrides' and HCl's sticking on Si(001) and Ge(001), with zero-point terms added and the lowest of our mechanisms for each, r²SCAN+rVV10 was off by 0.33 eV on average (98% of their mean size), and too low in each. On the same structures the error was 0.26 eV (77%) in HSE06-D3(BJ), 0.21 eV (62%) in rev-vdW-DF2, 0.19 eV (57%) in RPBE. An apparent activation energy of sticking is only a rough measure of the saddle's energy from the gas.", "In 94 random steps of this kind, a second search with two to four times the tries found a path more than 0.1 eV lower, or one with no barrier, in 6, where barriers averaged 1.0 eV. Six slower ones hadn't ended, and neither search can find a mechanism that wasn't among its routes.", "On our structures, mostly of non-metals, VASP's single points repeated 133 of r²SCAN+rVV10's barriers to 0.008 eV on average (1% of their mean size), and 159 reaction energies to 0.012 eV (1%). A finer k-mesh moved such values by under 0.01 eV on average (under 1%), and by 0.17 eV at most.", "Energies are electronic ones, extrapolated to no smearing, with no zero-point, thermal or entropy terms and no spin–orbit coupling. They hold for this slab and coverage, and the slab's size wasn't varied for this case."], "reacting_bonds": {"site_and_mechanism": "NH₂ goes to a surface Ge atom and H to the other", "bonds_to_form": ["N145–Ge11", "H146–Ge12"], "bonds_to_break": ["N145–H146"]}, "outcome": "One saddle was found on the path.", "values": [{"quantity": "barrier", "definition": "The energy of the saddle less that of the path's start.", "eV": {"r²SCAN+rVV10": 1.32, "HSE06-D3(BJ)": 1.44, "rev-vdW-DF2": 1.34, "RPBE": 1.4}, "agreement": "The slab's 3 methods with dispersion span 0.12 eV, or 9% of r²SCAN+rVV10's value.", "zero_point_term_to_add_eV": {"r²SCAN+rVV10": -0.2}}, {"quantity": "saddle's energy from the gas", "definition": "The energy of the saddle less that of the reactants apart. It's negative where the saddle lies below the gas's level.", "eV": {"r²SCAN+rVV10": 0.12, "HSE06-D3(BJ)": 0.28, "rev-vdW-DF2": 0.36, "RPBE": 0.77}, "agreement": "The slab's 3 methods with dispersion agree on the sign, and span 0.24 eV, or 200% of r²SCAN+rVV10's value. RPBE, without dispersion, has the same sign as r²SCAN+rVV10.", "zero_point_term_to_add_eV": {"r²SCAN+rVV10": -0.08}}, {"quantity": "reverse barrier", "definition": "The energy of the saddle less that of the path's end.", "eV": {"r²SCAN+rVV10": 1.13, "HSE06-D3(BJ)": 1.19, "rev-vdW-DF2": 1.0, "RPBE": 1.08}, "agreement": "The slab's 3 methods with dispersion span 0.19 eV, or 17% of r²SCAN+rVV10's value.", "zero_point_term_to_add_eV": {"r²SCAN+rVV10": -0.03}}, {"quantity": "adsorption energy", "definition": "The energy of the path's start less that of the reactants apart. It's negative where the gas binds. In that state Ge11–N145 formed already, though none of the step's bonds has parted. Only places near the reacting sites were searched.", "eV": {"r²SCAN+rVV10": -1.2, "HSE06-D3(BJ)": -1.16, "rev-vdW-DF2": -0.98, "RPBE": -0.63}, "agreement": "The slab's 3 methods with dispersion agree on the sign, and span 0.22 eV, or 18% of r²SCAN+rVV10's value. RPBE, without dispersion, has the same sign as r²SCAN+rVV10.", "zero_point_term_to_add_eV": {"r²SCAN+rVV10": 0.12}}, {"quantity": "reaction energy", "definition": "The energy of the path's end less that of the reactants apart. It's negative where the step releases energy. The product is the minimum in which this path ends, and may not be the lowest.", "eV": {"r²SCAN+rVV10": -1.01, "HSE06-D3(BJ)": -0.91, "rev-vdW-DF2": -0.63, "RPBE": -0.31}, "agreement": "The slab's 3 methods with dispersion agree on the sign, and span 0.38 eV, or 38% of r²SCAN+rVV10's value. RPBE, without dispersion, has the same sign as r²SCAN+rVV10.", "zero_point_term_to_add_eV": {"r²SCAN+rVV10": -0.04}}], "rate_constants": {"about": "log₁₀ of rates in s⁻¹ over one saddle at one site, by harmonic transition-state theory. Each takes its method's energies, and r²SCAN+rVV10's quantum vibrations of the atoms that the zero-point terms cover, with those under 50 cm⁻¹ raised to that. The spread is that of the methods with dispersion. It isn't the whole error, since tunnelling, other paths, anharmonic motion and the other atoms' entropy are left out. None is given where a barrier is too low for the theory, or from a molecule that the method binds by under 3kT. They haven't been checked against measurements, and aren't rates of growth or etching.", "tables": [{"of": "From the gas over the saddle. It's for a free site and an ideal gas at 1 Torr, and holds while adsorbed molecules mostly desorb again. None is given where they would mostly fill the site.", "rates": [{"celsius": 300, "log10_per_second": {"r²SCAN+rVV10": 1.6, "HSE06-D3(BJ)": 0.2, "rev-vdW-DF2": -0.5, "RPBE": -4.1}, "spread_in_decades": 2.1}, {"celsius": 400, "log10_per_second": {"r²SCAN+rVV10": 1.7, "HSE06-D3(BJ)": 0.5, "rev-vdW-DF2": -0.1, "RPBE": -3.2}, "spread_in_decades": 1.8}, {"celsius": 500, "log10_per_second": {"r²SCAN+rVV10": 1.8, "HSE06-D3(BJ)": 0.7, "rev-vdW-DF2": 0.2, "RPBE": -2.5}, "spread_in_decades": 1.6}]}, {"of": "From the path's start over the saddle. The molecule can desorb instead, so this doesn't rank gases by how readily they react.", "rates": [{"celsius": 300, "log10_per_second": {"r²SCAN+rVV10": 2.0, "HSE06-D3(BJ)": 0.9, "rev-vdW-DF2": 1.8, "RPBE": 1.3}, "spread_in_decades": 1.1}, {"celsius": 400, "log10_per_second": {"r²SCAN+rVV10": 3.5, "HSE06-D3(BJ)": 2.5, "rev-vdW-DF2": 3.3, "RPBE": 2.9}, "spread_in_decades": 1.0}, {"celsius": 500, "log10_per_second": {"r²SCAN+rVV10": 4.6, "HSE06-D3(BJ)": 3.8, "rev-vdW-DF2": 4.4, "RPBE": 4.0}, "spread_in_decades": 0.8}]}, {"of": "Backwards from the path's end over the saddle.", "rates": [{"celsius": 300, "log10_per_second": {"r²SCAN+rVV10": 2.5, "HSE06-D3(BJ)": 2.0, "rev-vdW-DF2": 3.7, "RPBE": 2.9}, "spread_in_decades": 1.7}, {"celsius": 400, "log10_per_second": {"r²SCAN+rVV10": 3.9, "HSE06-D3(BJ)": 3.5, "rev-vdW-DF2": 4.9, "RPBE": 4.3}, "spread_in_decades": 1.4}, {"celsius": 500, "log10_per_second": {"r²SCAN+rVV10": 5.0, "HSE06-D3(BJ)": 4.6, "rev-vdW-DF2": 5.8, "RPBE": 5.3}, "spread_in_decades": 1.2}]}]}, "states": {"about": "All of these are r²SCAN+rVV10's, unless a key names another method. An atom's number is its place in the cell, and a bonded neighbour is any atom within about 1.3 times the sum of the covalent radii, which at a saddle can be a mere contact. Energies count from the surface before the step, with any arriving gas far away. An imaginary wavenumber is from DFT's curvature along a direction that the optimiser's model gave, so its size is a lower limit. Stiff vibrations are the harmonic ones above 1300 cm⁻¹, of the atoms around the reacting bonds alone. Bader's charges are left out where their basins were doubtful, and on a slab with covalent bonds between like atoms, where their signs can mislead. Löwdin's are on another scale, and are too positive by the electrons that their orbitals miss, as their mean shows. A slab's gap and edges are those of the whole thin slab at its k-points, surface states and underside included, so they aren't the material's own. Those points omit Γ, so they can overstate even the slab's gap, and serve only to compare states. Where a molecule has no bound empty level, its LUMO is a state of its box. The dipole is the whole cell's, and is positive where its positive end is on top.", "in_order": [{"state": "the surface before the step", "is": "a minimum", "bonded_neighbours_Å": {"Ge11": "Ge27 2.44, Ge23 2.44, Ge12 2.53", "Ge12": "Ge24 2.53, Ge28 2.53, Ge11 2.53"}, "loewdin_charges_e": {"Ge11": 0.2, "Ge12": -0.09, "mean of all atoms": 0.03}, "gap_eV": {"r²SCAN+rVV10": 0.72, "HSE06-D3(BJ)": 1.07}, "band_edges_from_the_vacuum_eV": {"r²SCAN+rVV10": {"highest_filled": -5.14, "lowest_empty": -4.41}, "HSE06-D3(BJ)": {"highest_filled": -5.23, "lowest_empty": -4.15}}, "dipole_e_Å": -0.1}, {"state": "the arriving gas", "is": "a molecule of NH₃", "lengths_Å": {"N145–H146": 1.01}, "stiff_vibrations_per_cm": [1670, 1671, 3473, 3592, 3595], "bonded_neighbours_Å": {"N145": "H146 1.01, H147 1.01, H148 1.01", "H146": "N145 1.01"}, "loewdin_charges_e": {"N145": -0.82, "H146": 0.33, "mean of all atoms": 0.04}, "homo_lumo_gap_eV": {"r²SCAN+rVV10": 6.23, "HSE06-D3(BJ)": 6.76}}, {"state": "the path's start", "is": "a minimum", "energy_eV": -1.2, "lengths_Å": {"N145–Ge11": 2.13, "H146–Ge12": 3.3, "N145–H146": 1.02}, "stiff_vibrations_per_cm": [1629, 1643, 3427, 3546, 3551], "bonded_neighbours_Å": {"Ge11": "N145 2.13, Ge23 2.47, Ge27 2.47, Ge12 2.56", "Ge12": "Ge28 2.52, Ge24 2.52, Ge11 2.56", "N145": "H147 1.02, H148 1.02, H146 1.02, Ge11 2.13", "H146": "N145 1.02"}, "loewdin_charges_e": {"Ge11": 0.24, "Ge12": -0.16, "N145": -0.62, "H146": 0.36, "mean of all atoms": 0.03}, "gap_eV": {"r²SCAN+rVV10": 0.73, "HSE06-D3(BJ)": 1.08}, "dipole_e_Å": 0.44}, {"state": "the saddle", "is": "a saddle", "energy_eV": 0.12, "lengths_Å": {"N145–Ge11": 1.96, "H146–Ge12": 1.73, "N145–H146": 1.56}, "angles_deg": {"H146–N145–Ge11": 86, "N145–H146–Ge12": 125}, "imaginary_wavenumber_per_cm": 1193, "stiff_vibrations_per_cm": [1304, 1527, 3458, 3564], "bonded_neighbours_Å": {"Ge11": "N145 1.96, Ge23 2.45, Ge27 2.45, Ge12 2.49", "Ge12": "H146 1.73, Ge28 2.46, Ge24 2.46, Ge11 2.49", "N145": "H148 1.02, H147 1.02, Ge11 1.96", "H146": "Ge12 1.73"}, "loewdin_charges_e": {"Ge11": 0.31, "Ge12": -0.07, "N145": -0.72, "H146": 0.13, "mean of all atoms": 0.03}, "gap_eV": {"r²SCAN+rVV10": 0.74, "HSE06-D3(BJ)": 1.1}, "dipole_e_Å": 0.16}, {"state": "the path's end", "is": "a minimum", "energy_eV": -1.01, "lengths_Å": {"N145–Ge11": 1.85, "H146–Ge12": 1.54, "N145–H146": 3.69}, "stiff_vibrations_per_cm": [1549, 2055, 3506, 3602], "bonded_neighbours_Å": {"Ge11": "N145 1.85, Ge23 2.46, Ge27 2.47, Ge12 2.52", "Ge12": "H146 1.54, Ge28 2.46, Ge24 2.46, Ge11 2.52", "N145": "H147 1.01, H148 1.01, Ge11 1.85", "H146": "Ge12 1.54"}, "loewdin_charges_e": {"Ge11": 0.42, "Ge12": 0.1, "N145": -0.81, "H146": -0.01, "mean of all atoms": 0.03}, "gap_eV": {"r²SCAN+rVV10": 0.73, "HSE06-D3(BJ)": 1.08}, "dipole_e_Å": -0.06}]}, "structures": {"about": "Positions in Å of the reacting groups and the atoms that hold them, with the vacuum along +z. The slab is periodic in its plane, so two bonded atoms may be printed a cell apart. The minima and saddles are r²SCAN+rVV10's.", "the path's start": "Ge11 8.88 8.00 15.09; Ge12 11.36 8.00 15.75; Ge23 8.11 5.88 14.09; Ge24 11.89 6.14 14.13; Ge27 8.11 10.12 14.09; Ge28 11.89 9.86 14.13; N145 7.99 8.00 17.02; H146 8.72 7.99 17.73; H147 7.41 7.18 17.15; H148 7.42 8.83 17.15", "the saddle": "Ge11 8.73 8.00 15.12; Ge12 11.21 8.00 15.41; Ge23 8.09 5.86 14.12; Ge24 11.92 6.05 14.10; Ge27 8.08 10.14 14.12; Ge28 11.92 9.96 14.10; N145 8.81 8.00 17.08; H146 10.36 8.00 16.92; H147 8.42 7.18 17.53; H148 8.43 8.83 17.53", "the path's end": "Ge11 8.63 8.00 15.30; Ge12 11.15 8.00 15.34; Ge23 8.11 5.90 14.12; Ge24 11.90 6.03 14.07; Ge27 8.11 10.10 14.12; Ge28 11.90 9.97 14.07; N145 8.09 8.00 17.07; H146 11.76 8.00 16.75; H147 7.55 7.18 17.33; H148 7.56 8.82 17.33"}, "run_times": ["relaxations with the learned potential PET-MAD and D3(BJ) (144 atoms): 27 s on 8 vCPUs (AMD EPYC).", "r²SCAN+rVV10 relaxation in our DFT code, with the learned potential PET-MAD choosing the steps, 4 runs (144 to 148 atoms): 69 to 236 s each on 16 vCPUs (AMD EPYC, Intel Xeon).", "r²SCAN+rVV10 single point in our DFT code, with a search for lower electronic states, 7 runs (144 to 148 atoms): 153 to 523 s each on 16 vCPUs (AMD EPYC, Intel Xeon).", "search for the step's paths with the learned potential PET-MAD and D3(BJ), 2 runs (148 to 162 atoms): 1,196 to 3,624 s each on 16 vCPUs (AMD EPYC).", "r²SCAN+rVV10 relaxation of a molecule in our DFT code, with the learned potential PET-MAD choosing the steps (4 atoms): 12 s on 8 vCPUs (AMD EPYC).", "r²SCAN+rVV10 single point of a molecule in our DFT code, with a search for lower electronic states (4 atoms): 13 s on 8 vCPUs (AMD EPYC).", "r²SCAN+rVV10 search for saddles and their ends in our DFT code, with the learned potential PET-MAD choosing the steps (148 atoms): 1,275 s on 16 vCPUs (AMD EPYC).", "rev-vdW-DF2 single point of a molecule in our DFT code, with a search for lower electronic states (4 atoms): 10 s on 8 vCPUs (AMD EPYC).", "RPBE single point of a molecule in our DFT code, with a search for lower electronic states (4 atoms): 6 s on 8 vCPUs (AMD EPYC).", "HSE06-D3(BJ) single point of a molecule in our DFT code, with a search for lower electronic states (4 atoms): 11 s on 8 vCPUs (AMD EPYC).", "rev-vdW-DF2 single point in our DFT code, with a search for lower electronic states (144 atoms): 121 s on 16 vCPUs (AMD EPYC).", "RPBE single point in our DFT code, with a search for lower electronic states (144 atoms): 123 s on 16 vCPUs (AMD EPYC).", "HSE06-D3(BJ) single point in our DFT code, with a search for lower electronic states (144 atoms): 33 s on one H200.", "rev-vdW-DF2 single points on 3 structures in our DFT code, with a search for lower electronic states (148 atoms): 814 s on 16 vCPUs (Intel Xeon).", "RPBE single points on 3 structures in our DFT code, with a search for lower electronic states (148 atoms): 679 s on 16 vCPUs (AMD EPYC).", "a run of our DFT code that needed more memory (148 atoms): 726 s on 16 vCPUs (AMD EPYC).", "HSE06-D3(BJ) single points on 3 structures in our DFT code, with a search for lower electronic states (148 atoms): 113 s on one H100.", "r²SCAN+rVV10 force constants by finite differences in our DFT code, 4 runs (144 to 148 atoms): 751 to 2,551 s each on 16 vCPUs (AMD EPYC, Intel Xeon).", "r²SCAN+rVV10 force constants by finite differences in our DFT code (4 atoms): 40 s on 8 vCPUs (AMD EPYC)."]}